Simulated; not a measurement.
{"material": "amorphous Hf₇₆Y₁₈Si₆ oxide", "family": "amorphous high-κ oxides", "design": {"base": "Hf", "second": "Si", "second_percent": 6, "third": "Y", "third_percent": 18, "fourth": null, "fourth_percent": 0, "nitrogen": 0}, "nominal_atomic_percent": {"Hf": 26.12, "O": 65.64, "Si": 2.06, "Y": 6.19}, "method": "The learned potential PET-MAD-S 1.6 cooled 6 melts of about 99 atoms (starting temperature 4300 to 4400 K) at 94 to 98 K/ps, with its pressure corrected to DFT's, to 45% of their starting temperature, and then to 300 K in a few ps. r²SCAN+rVV10 then relaxed each glass's atoms and volume at 0 K. Springs kept the hot anions from pairing. So fast a quench leaves more disorder than a real glass has, and the composition may really crystallise or unmix. VASP then calculated the cells in r²SCAN+rVV10 at one k-point, without spin. A cell counts as relaxed if no force is over 0.15 eV/Å. A learned potential proposes how the ions follow a strain or a field, and directions in which it slides are pinned. That can leave one cell's modulus a fifth too high. The moduli are Voigt's averages, an upper bound. Neighbours are counted within 1.32 times the cation's usual distance to its three nearest anions, and their means are over the cations. The mean bond length averages each kind of bond's median. The formation energy is from the elements' crystals and molecules, whose runs had their own cutoff and k-meshes, with no correction. The electrons' responses are plain r²SCAN's. The spectrum is of independent electrons on a finer mesh, with the empty bands raised by HSE06's shift. Tauc's line is fitted where α is 30,000 to 200,000 per cm, and no gap is given where it ends well below the cells' lowest transitions. The index is at 633 nm, from ε∞ in a finite field, with that spectrum's dispersion.", "check_against_measurements": {"summary": "Against measurements on dense films and bulk glasses of oxides and oxynitrides, this method's mean error, and its root-mean-square error in a change, were: density 1% low and 5% (45 cases); Young's modulus 18% low and 21% (29 cases); index 1% high and 3% (34 cases); dielectric constant κ 3% low and 37% (76 cases); Tauc gap 13% low and 23% (31 cases, and 1 with no value). Over amorphous materials of all sorts, they were 1% high and 2% for 50 bond lengths, and 1% high and 13% for 53 coordination numbers. No formation energy or thermal conductivity was compared.", "properties": {"density": {"bar": "met", "least_change_taken_as_resolved": "12%"}, "Young's modulus": {"bar": "missed, with an error in a change of 21% (23% among films), against a bar of 11% and 64% for predicting no change", "least_change_taken_as_resolved": "26%"}, "refractive index": {"bar": "missed, with an error in a change of 4.1% among films, against a bar of 3.5% and 19% for predicting no change", "least_change_taken_as_resolved": "7%"}, "dielectric constant κ": {"bar": "missed, with an error in a change of 37% (45% among films), against a bar of 15% and 90% for predicting no change", "least_change_taken_as_resolved": "57%"}, "Tauc gap": {"bar": "missed, with an error in a change of 23%, against a bar of 9% and 39% for predicting no change", "least_change_taken_as_resolved": "26%"}, "mean bond length": {"bar": "missed, with an error in a change of 2.7% among films, against a bar of 2% and 22% for predicting no change", "least_change_taken_as_resolved": "4%"}, "mean coordination number": {"bar": "missed, with an error in a change of 13% (15% among films), against a bar of 10% and 69% for predicting no change", "least_change_taken_as_resolved": "17%"}}}, "density_g_per_cm3": {"mean": 8.423, "standard_error": 0.086, "cells": 6}, "youngs_modulus_gpa": {"mean": 144.828, "standard_error": 6.863, "cells": 6}, "refractive_index": {"mean": 2.042, "standard_error": 0.009, "cells": 4}, "static_dielectric_constant": {"mean": 18.061, "standard_error": 0.317, "cells": 4}, "tauc_gap_ev": {"mean": 5.628, "standard_error": 0.04, "cells": 4}, "mean_coordination": {"mean": 6.299, "standard_error": 0.079, "cells": 6}, "mean_bond_length_angstrom": {"mean": 2.126, "standard_error": 0.004, "cells": 6}, "formation_energy_ev_per_atom": {"mean": -3.721, "standard_error": 0.007, "cells": 6}, "reuss_lower_bound_on_youngs_modulus_gpa": 135.091, "neighbours": {"Hf": {"O": {"number": 6.346, "median_distance_angstrom": 2.101}}, "O": {"Hf": {"number": 2.538, "median_distance_angstrom": 2.101}, "Si": {"number": 0.123, "median_distance_angstrom": 1.632}, "Y": {"number": 0.633, "median_distance_angstrom": 2.321}}, "Si": {"O": {"number": 4.0, "median_distance_angstrom": 1.632}}, "Y": {"O": {"number": 6.861, "median_distance_angstrom": 2.321}}}, "spectrum": {"note": "Near and below the gap it includes the defect states that so fast a quench leaves.", "photon_energy_ev": [4.6, 5.1, 5.6, 6.1, 6.6, 7.1, 7.6, 8.1, 8.6], "epsilon_2": [0.0, 0.0, 0.037, 0.343, 1.318, 2.827, 4.123, 4.806, 5.248]}, "notes_on_the_results": {"remarks": ["HSE06's highest filled and lowest empty levels at Γ, which may be a defect's, lie 5.45, 5.34, 5.30, 5.54 eV apart in the cells. It puts the six levels on each side of the gap 1.10 eV further apart, on average, than r²SCAN does.", "Tauc's line is fitted to the cells' mean r²SCAN spectrum of independent electrons, raised by that much, where α is 30,000 to 200,000 cm⁻¹. α first reaches 10,000 cm⁻¹ at 5.80 eV and 100,000 cm⁻¹ at 6.40 eV.", "The cells' own indices are 2.054, 2.015, 2.042, 2.056, and those cells' mean density is 8.358 g/cm³."]}, "run_times": ["melt and quench on the learned potential PET-MAD-S 1.6 (with VASP's single points, to correct its pressure), 6 runs (99 atoms): 6,061 to 10,644 s each on 4 vCPUs (AMD EPYC).", "r²SCAN+rVV10 relaxation in VASP, 6 runs (99 atoms): 256 to 826 s each on 16 vCPUs (AMD EPYC, Intel Xeon).", "r²SCAN response to a field in VASP, 4 runs (99 atoms): 1,129 to 1,822 s each on 16 vCPUs (AMD EPYC, Intel Xeon).", "r²SCAN+rVV10 force constants in VASP, 4 runs (99 atoms): 522 to 1,160 s each on 16 vCPUs (AMD EPYC, Intel Xeon).", "r²SCAN+rVV10 elastic constants in VASP, 6 runs (99 atoms): 794 to 1,313 s each on 16 vCPUs (AMD EPYC, Intel Xeon).", "HSE06 levels in VASP, 4 runs (99 atoms): 182 to 352 s each on 16 vCPUs (AMD EPYC, Intel Xeon).", "r²SCAN optical spectrum in VASP, 4 runs (99 atoms): 310 to 835 s each on 16 vCPUs (AMD EPYC)."]}